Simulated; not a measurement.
{"series": "SiI2(CH3)2* → SiI(CH3)2* + I*, on the clean faces of conductors", "what_changes": "the face", "about": "These values are gathered from the members' own records, and the series may have further members that aren't given here. A pair of members is compared in the methods that have both. The methods disagree on it if two put it in opposite orders, each by more than any stated margin, and it's otherwise too close to tell if one is within that margin. Signs are counted likewise. A percentage is null where the mean size is within the margin. Agreement between methods doesn't show that they're right.", "quantities": [{"quantity": "the reaction's energy, in eV", "methods_and_checks": ["Plane-wave PAW DFT. rev-vdW-DF2 made the structures and vibrations, from starts that learned potentials proposed, and r²SCAN+rVV10, optB88-vdW and RPBE are single points on those structures. optB88-vdW is close kin to rev-vdW-DF2, so their agreement shows little, and RPBE has no dispersion, so it binds large fragments too weakly. A star marks what is adsorbed. Each fragment is alone in its cell on a clean face, where a film that grows is crowded and rough. Energies are electronic, with no zero-point energy unless they say so. Against 9 binding energies of H, O and small molecules on Ru, Rh and Ir, derived from measurements, the mean absolute error was 0.33 eV (29% of the mean size) in rev-vdW-DF2, 0.49 (43%) in r²SCAN+rVV10, 0.33 (29%) in optB88-vdW and 0.29 (25%) in RPBE. In rev-vdW-DF2, all of them were too strong. RPBE's error is mostly that of NH₃ and two alkanes, which it binds too weakly or not at all. In rev-vdW-DF2, 7 differences between them of over 0.2 eV (0.61 on average) were 25% off, and 100% had the right sign. So rev-vdW-DF2 missed our pass mark (0.2 eV and 25%, with differences under 50% off and 85% right in sign). Trends between faces are barely tested. No measured case had a halogen, a precursor or a large ligand, or was on Mo or a compound."], "members": [{"member": "Cu(111)", "note": "SiI2(CH3)2* is taken as it lands from the gas, with no full bond from its Si to the slab. A form with one may be much lower, and may be the one in which it lands on another face. ", "rev-vdW-DF2": -1.29, "r²SCAN+rVV10": -1.66, "optB88-vdW": -1.16, "RPBE": -0.89}, {"member": "Mo(110)", "note": "SiI2(CH3)2* is taken as it lands from the gas, with no full bond from its Si to the slab. A form with one may be much lower, and may be the one in which it lands on another face.", "rev-vdW-DF2": -0.45, "r²SCAN+rVV10": -0.48, "optB88-vdW": -0.44, "RPBE": -0.16}], "agreement": {"margin": 0.05, "all methods but RPBE": {"on_each_member's_sign": {"agree": 2, "disagree": 0}, "on_each_pair's_order": {"agree": 1, "disagree": 0}}, "all methods": {"on_each_member's_sign": {"agree": 2, "disagree": 0}, "on_each_pair's_order": {"agree": 1, "disagree": 0}}, "r²SCAN+rVV10 against rev-vdW-DF2": {"on_each_member's_sign": {"agree": 2, "disagree": 0}, "on_each_pair's_order": {"agree": 1, "disagree": 0}, "mean_difference": -0.2, "mean_absolute_difference_as_percent_of_the_mean_size": 23.0, "mean_absolute_difference_in_changes_between_members_as_percent_of_their_mean_size": 40.5}, "optB88-vdW against rev-vdW-DF2": {"on_each_member's_sign": {"agree": 2, "disagree": 0}, "on_each_pair's_order": {"agree": 1, "disagree": 0}, "mean_difference": 0.07, "mean_absolute_difference_as_percent_of_the_mean_size": 8.0, "mean_absolute_difference_in_changes_between_members_as_percent_of_their_mean_size": 14.3}, "RPBE against rev-vdW-DF2": {"on_each_member's_sign": {"agree": 2, "disagree": 0}, "on_each_pair's_order": {"agree": 1, "disagree": 0}, "mean_difference": 0.345, "mean_absolute_difference_as_percent_of_the_mean_size": 39.7, "mean_absolute_difference_in_changes_between_members_as_percent_of_their_mean_size": 13.1}}}, {"quantity": "the barrier, as the rise from the reactants to the highest of them, the top and the products, in eV", "methods_and_checks": ["Plane-wave PAW DFT. rev-vdW-DF2 made the structures and vibrations, from starts that learned potentials proposed, and r²SCAN+rVV10, optB88-vdW and RPBE are single points on those structures. optB88-vdW is close kin to rev-vdW-DF2, so their agreement shows little, and RPBE has no dispersion, so it binds large fragments too weakly. A star marks what is adsorbed. Each fragment is alone in its cell on a clean face, where a film that grows is crowded and rough. Energies are electronic, with no zero-point energy unless they say so. Against 15 barriers of small molecules on Ru, Rh, Ir and NiAl, derived from measurements (three are those of functionals that match molecular beams, one of them RPBE), the mean absolute error was 0.41 eV (46% of the mean size) in rev-vdW-DF2, 0.50 (55%) in r²SCAN+rVV10, 0.35 (39%) in optB88-vdW and 0.16 (18%) in RPBE. On average rev-vdW-DF2 put the 7 from the gas 0.56 eV (77%) too low, the 5 splittings on the surface 0.29 eV (31%) too low and the 3 recombinations 0.28 eV (22%) too high. In rev-vdW-DF2, 29 differences between them of over 0.2 eV (0.87 on average) were 58% off, and 86% had the right sign. So rev-vdW-DF2 missed our pass mark (0.2 eV and 25%, with differences under 50% off and 85% right in sign). RPBE met it. Trends between faces are barely tested. No measured case had a halogen, a precursor or a large ligand, or was on Mo or a silicide."], "members": [{"member": "Cu(111)", "note": "SiI2(CH3)2* is taken as it lands from the gas, with no full bond from its Si to the slab. A form with one may be much lower, and may be the one in which it lands on another face. ", "rev-vdW-DF2": 0.44, "r²SCAN+rVV10": 0.42, "optB88-vdW": 0.48, "RPBE": 0.66}, {"member": "Mo(110)", "note": "Further bonds part past its top. SiI2(CH3)2* is taken as it lands from the gas, with no full bond from its Si to the slab. A form with one may be much lower, and may be the one in which it lands on another face. On PET-MAD the molecule broke as it landed in 43 of 112 tries, so it probably also has a faster way to split than this one.", "rev-vdW-DF2": 0.02, "r²SCAN+rVV10": 0.04, "optB88-vdW": 0.02, "RPBE": 0.05}], "agreement": {"margin": 0.05, "all methods but RPBE": {"on_each_member's_sign": {"agree": 1, "disagree": 0, "too_close_to_tell": 1}, "on_each_pair's_order": {"agree": 1, "disagree": 0}}, "all methods": {"on_each_member's_sign": {"agree": 1, "disagree": 0, "too_close_to_tell": 1}, "on_each_pair's_order": {"agree": 1, "disagree": 0}}, "r²SCAN+rVV10 against rev-vdW-DF2": {"on_each_member's_sign": {"agree": 1, "disagree": 0, "too_close_to_tell": 1}, "on_each_pair's_order": {"agree": 1, "disagree": 0}, "mean_difference": 0.0, "mean_absolute_difference_as_percent_of_the_mean_size": 8.7, "mean_absolute_difference_in_changes_between_members_as_percent_of_their_mean_size": 9.5}, "optB88-vdW against rev-vdW-DF2": {"on_each_member's_sign": {"agree": 1, "disagree": 0, "too_close_to_tell": 1}, "on_each_pair's_order": {"agree": 1, "disagree": 0}, "mean_difference": 0.02, "mean_absolute_difference_as_percent_of_the_mean_size": 8.7, "mean_absolute_difference_in_changes_between_members_as_percent_of_their_mean_size": 9.5}, "RPBE against rev-vdW-DF2": {"on_each_member's_sign": {"agree": 1, "disagree": 0, "too_close_to_tell": 1}, "on_each_pair's_order": {"agree": 1, "disagree": 0}, "mean_difference": 0.125, "mean_absolute_difference_as_percent_of_the_mean_size": 54.3, "mean_absolute_difference_in_changes_between_members_as_percent_of_their_mean_size": 45.2}}}]}